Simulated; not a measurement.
{"formula": "La2Au", "space_group": "C2/m", "property": "Bader charges", "method": {"name": "r²SCAN, with Bader's analysis of the density", "program": "our DFT code", "known_error": "In our tests on over 100 crystals, our DFT code's and VASP's mean charges of an element differed by 0.01 e in the median, and by about 0.3 e at most, in perchlorates, where our DFT code's match a calculation with all the electrons."}, "notes": ["Sites are numbered by element in the order of the structure's list, and are given only where an element's atoms differ by 0.05 e or more.", "A Bader charge is not an oxidation state: in a salt it's usually smaller, and in an alloy it also counts how the atoms share the space.", "Our own script averages the atoms' charges, and gives any maximum of the density on a bond between two like atoms of a non-metal or metalloid to those atoms.", "Electrons between the atoms, as in an electride, count as an atom's unless the density has a maximum there.", "The values leave out spin–orbit coupling."], "caution": "The crystal's structure or ground state is in some doubt; see the notes after the results.", "values": {"mean_charges_e": {"La": 0.8, "Au": -1.6}, "charges_of_unlike_sites_e": {"La1": 1.13, "La2": 0.47}, "mean_basin_volumes_Å3": {"La": 29.7, "Au": 32.3}}, "structure": {"cell": {"a": 12.135, "b": 3.973, "c": 8.974, "beta": 121.94}, "sites": [["La", "4i", 0.076, 0, 0.3528], ["La", "4i", 0.3418, 0, 0.9384], ["Au", "4i", 0.359, 0, 0.3411]], "relaxed_in": "r²SCAN", "starting_structure": "a calculated one from the Alexandria database"}, "ground_state": {"method": "r²SCAN", "program": "our DFT code", "energy_above_hull_meV_per_atom": 46, "magnetic_order": "none"}, "notes_on_the_results": {"notes": ["The remaining notes are on the crystal's structure and ground state.", "The crystal lies 46 meV per atom above another structure of this formula, one from the Materials Project in space group Pnma."]}, "run_times": {"this_property": ["Our DFT code, r²SCAN single point with Bader charges (6 atoms, 525 k-points): 22 s on 4 vCPUs (AMD EPYC)."]}}